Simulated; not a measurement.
{"formula": "C3HO6Tb", "space_group": "Pnma", "property": "electric field gradients and quadrupole couplings", "method": {"name": "r²SCAN+rVV10", "program": "our DFT code", "known_error": "In our tests on 74 crystals, 83 quadrupole couplings of various elements lay typically 10% from the measured ones, and within 25% four times in five, though small ones can be far off."}, "notes": ["The gradients are for atoms at rest. Vzz is the tensor's principal value of largest size. A coupling is the size of eQVzz/h, for the isotope's tabulated quadrupole moment Q (Stone, IAEA, INDC(NDS)-0833, 2021). A site's number counts its element's sites in the structure's order.", "Our tests had no ²H. Where water or a CH₃, NH₃ or NH₄ group turns, a measured coupling is an average, and can be far smaller.", "Any hyperfine field from the 4f moments of Tb is left out.", "The remaining notes are on the crystal's structure and ground state.", "Tb is calculated as trivalent, with its 4f electrons held in the core, so their moment and levels are left out. Its PAW file is pslibrary's, regenerated with an added f projector that was set by agreement with VASP.", "Tb's filled 4f level can really lie above the anions' bands, and narrow the gap greatly.", "The gap in r²SCAN+rVV10 is usually too narrow, unless a real 4f level lies inside it."], "caution": "Some of these results are doubtful; see the notes after them.", "structure": {"cell": {"a": 6.984, "b": 10.495, "c": 6.546}, "sites": [["Tb", "4c", 0.2017, 0.25, 0.1334], ["H", "4c", 0.2837, 0.25, 0.6192], ["C", "4c", 0.1281, 0.25, 0.6297], ["C", "8d", 0.0958, 0.5211, 0.9516], ["O", "4c", 0.0348, 0.25, 0.4629], ["O", "4c", 0.0543, 0.25, 0.8029], ["O", "8d", 0.0877, 0.6238, 0.8506], ["O", "8d", 0.24, 0.0456, 0.9794]], "relaxed_in": "r²SCAN+rVV10", "starting_structure": "a measured one from the Crystallography Open Database"}, "values": {"sites": {"Tb": {"Vzz_1e21_V_per_m2": null}, "H": {"Vzz_1e21_V_per_m2": 2.46, "asymmetry": 0.05, "isotope": "2H", "quadrupole_coupling_size_MHz": 0.17, "highest_NQR_line_MHz": 0.129}, "C1": {"Vzz_1e21_V_per_m2": 4.64, "asymmetry": 0.72}, "C2": {"Vzz_1e21_V_per_m2": 3.63, "asymmetry": 0.37}, "O1": {"Vzz_1e21_V_per_m2": 9.63, "asymmetry": 0.98, "isotope": "17O", "quadrupole_coupling_size_MHz": 5.96, "highest_NQR_line_MHz": 1.58}, "O2": {"Vzz_1e21_V_per_m2": -12.0, "asymmetry": 0.49, "Vzz_axis": "at 85° to its shortest bond (to C)", "isotope": "17O", "quadrupole_coupling_size_MHz": 7.45, "highest_NQR_line_MHz": 2.14}, "O3": {"Vzz_1e21_V_per_m2": -10.4, "asymmetry": 0.96, "Vzz_axis": "at 90° to its shortest bond (to C)", "isotope": "17O", "quadrupole_coupling_size_MHz": 6.43, "highest_NQR_line_MHz": 1.71}, "O4": {"Vzz_1e21_V_per_m2": -12.6, "asymmetry": 0.38, "Vzz_axis": "at 86° to its shortest bond (to C)", "isotope": "17O", "quadrupole_coupling_size_MHz": 7.79, "highest_NQR_line_MHz": 2.28}}}, "ground_state": {"method": "r²SCAN+rVV10", "program": "our DFT code", "energy_above_hull_meV_per_atom": 73, "magnetic_order_without_4f_moments": "none"}, "notes_on_the_results": {"notes": ["In 10²¹ V/m², Vzz comes out as +6.01 (asymmetry 0.26) at Tb. That isn't given as a value, since the 4f electrons are frozen as a round shell, which leaves out their own gradient.", "By Löwdin's projections, O2's p orbital along the axis of Vzz holds 1.80 electrons, and the two across it 1.51 each on average; O3's p orbital along the axis of Vzz holds 1.78 electrons, and the two across it 1.52 each on average; O4's p orbital along the axis of Vzz holds 1.79 electrons, and the two across it 1.49 each on average. These counts move charge from anions to cations, so they compare only between sites with like neighbours, and to about 0.03 electron. In our tests such counts followed large changes of a gradient, but not always those of about 10%.", "Where the asymmetry is near 1, Vzz's sign and axis say little."]}, "run_times": {"this_property": ["Our DFT code, r²SCAN+rVV10 single point with electric field gradients (44 atoms, 90 k-points): 16 s on 16 vCPUs (AMD EPYC).", "Our DFT code, r²SCAN+rVV10 single point (44 atoms, 90 k-points): 26 s on 16 vCPUs (AMD EPYC).", "Together these used 11 vCPU-minutes."]}}